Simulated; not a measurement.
{"formula": "Eu2SiS4", "space_group": "P2_1/m", "property": "magnetic ordering temperature, exchange couplings and magnons", "method": {"name": "r²SCAN+U (U = 5.4 eV on Eu) linear response, with a classical Monte Carlo", "program": "The DFT code and UppASD 6.0.2", "known_error": "It gave 0.5 to 2.9 times the measured one, and came within a quarter for none."}, "notes": ["These values belong to the calculated collinear order, which may well not be the real one, and another order would have others.", "The spins are turned slightly, with all the electrons free to relax, and the energy is mapped on E = −Σ J e·e over pairs of unit vectors, so a positive J favours parallel spins.", "The model leaves out anisotropy, which can hold a collinear order against a small gain.", "The Curie–Weiss temperature is much rougher than an ordering temperature, and can have the wrong sign where couplings compete.", "A coupling's neighbours are the number of such pairs that an atom of its first site has, on average.", "With the same couplings, quantum spins S would have mean-field and Curie–Weiss temperatures (S + 1)/S times as large as these classical ones.", "The model leaves out the spins' dipolar energy, which matters where they order at a few kelvin.", "With a U the couplings and magnons may still be too strong. Classical spins order too low, which can hide that in the temperature.", "An element's sites are numbered as they come in the structure.", "The remaining notes are on the crystal's structure and ground state.", "r²SCAN can make the volume of a compound of divalent Eu 5% too small.", "r²SCAN puts europium's filled 4f states too high, so the real gap may be much wider than r²SCAN's.", "r²SCAN can choose the wrong magnetic order, or give one to a crystal that really has none."], "caution": "Some of these results are doubtful; see the notes after them.", "values": {"curie_temperature_K": null, "mean_field_temperature_K": null, "curie_weiss_temperature_K": 1.2, "model_keeps_the_order": false, "magnon_bandwidth_meV": null, "mean_spins_with_what_they_induce_μB": {"Eu1": 7.0, "Eu2": 7.0}, "chief_couplings": [{"pair": "Eu1–Eu2", "distance_Å": 4.01, "neighbours": 1, "J_meV": 0.73}, {"pair": "Eu1–Eu2", "distance_Å": 4.1, "neighbours": 1, "J_meV": 0.53}, {"pair": "Eu1–Eu2", "distance_Å": 6.02, "neighbours": 2, "J_meV": -0.43}, {"pair": "Eu1–Eu2", "distance_Å": 6.06, "neighbours": 2, "J_meV": -0.46}, {"pair": "Eu1–Eu1", "distance_Å": 4.26, "neighbours": 2, "J_meV": 0.42}, {"pair": "Eu1–Eu1", "distance_Å": 5.2, "neighbours": 2, "J_meV": 0.09}]}, "structure": {"cell": {"a": 6.547, "b": 6.584, "c": 8.09, "beta": 108.09}, "sites": [["Eu", "2e", 0.2175, 0.25, 0.0503], ["Eu", "2e", 0.2713, 0.25, 0.5693], ["Si", "2e", 0.7762, 0.25, 0.2012], ["S", "2e", 0.5821, 0.25, 0.3685], ["S", "2e", 0.6067, 0.25, 0.9317], ["S", "4f", 0.009, -0.0003, 0.7391]], "relaxed_in": "r²SCAN", "starting_structure": "a measured one from the Crystallography Open Database"}, "ground_state": {"method": "r²SCAN", "program": "dft", "energy_above_hull_meV_per_atom": 0, "magnetic_order": "ferromagnetic"}, "notes_on_the_results": {"notes": ["Europium's couplings are weak, so they can be sensitive to the PAW data, to the U, and to the orbitals on which that acts, which here are orthogonalised pseudo-atomic ones.", "In this calculation it is an insulator.", "All of one atom's couplings add up to: Eu1 +0.87, Eu2 −0.23 meV. The model fades them out between 7 and 14 Å, and each sum is of the faded ones, though the chief couplings are given whole. Couplings that aren't listed change these sums markedly.", "Cooled in UppASD, the model ends in another collinear order, 1.2 meV per spin below this order. That gain is 88.3% of the cooled state's energy. In that state the Eu1–Eu2 pairs at 6.02 Å that are parallel in this order have a mean cosine of −1.00, and the Eu1–Eu2 pairs at 6.06 Å that are parallel in this order have a mean cosine of −1.00.", "In a classical Monte Carlo (UppASD) the cooled state orders at 7.0 K, against 11 K in mean field. Since that state isn't the collinear order that was calculated, neither of its temperatures is given as a value. Couplings from small turns may not hold so far from the calculated order, so they suggest only that turning some spins would lower it.", "The response is on a k-mesh of 60 points, with a smearing of 0.05 eV."]}, "run_times": {"this_property": ["r²SCAN+U single point (14 atoms, 48 k-points, spin-polarised, light settings): 25 s on 4 vCPUs (AMD EPYC).", "r²SCAN+U single point with exchange couplings (14 atoms, 60 k-points, spin-polarised): 7.4 min on 8 vCPUs (Intel Xeon).", "UppASD, classical Heisenberg Monte Carlo temperature scan with the model's ground state (4 spins and 280 couplings per cell, supercells of some thousands of spins): 2.4 min on 2 vCPUs (AMD EPYC).", "Together these used 66 vCPU-minutes."]}}